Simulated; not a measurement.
{"property": "migration barrier of a dopant or an impurity", "host": "TaN", "host_structure": "WC-type", "guest": "P", "defect": "P on a site of N, paired with a vacancy of N", "definition": "The highest point of the lowest path that was found on which the guest can travel without end in at least one direction, counted from the defect's lowest form (a form is a relaxed local minimum). As for diffusion in equilibrium, the path needn't pass through that form, though a guest that starts there has to get out of it first. Only paths on which the vacancy stays within 4.2 Å of the guest's site count, so the path has any way that the vacancy needs round the guest as well as their exchange. At most one host atom may be on a site of another element, and it has to stay near the guest. It leaves out the energy to form the vacancy.", "method": "Plane-wave PAW DFT in our DFT code, on the host's r²SCAN lattice, with the supercell fixed and all atoms free. Forms were relaxed from many starts and joined by climbing-image elastic bands, in r²SCAN at 420 eV, in 96 sites with 2×2×2 k-points. In all it took 11 relaxations and 16 bands in r²SCAN. r²SCAN's barrier is from single points on the deciding structures, at 520 eV with 5×5×4 k-points. It has no spin polarisation. There is no zero-point, thermal, spin–orbit or added dispersion term.", "known_errors": "r²SCAN missed 10 measured activation energies of solutes in Cu and Al by 0.23 eV on average (at worst 0.56 too low). No other host was checked. The search can miss a lower form or path. A second one, with other random starts and twice the effort, moved 3 of 97 barriers by over 0.1 eV. VASP, on the same structures, came within 0.02 eV of 18 r²SCAN barriers of closed-shell defects in hosts with a gap, on average, and 0.11 at worst.", "migration_barrier_eV": {"r2SCAN": 5.12}, "r2SCAN_barrier_is_for_travel": "within the (0 0 1) plane", "highest_hop_in_which_the_guest_moves": {"top_over_the_lowest_form_eV": {"r2SCAN": 4.33}, "top_over_its_own_lower_end_in_r2SCAN_as_relaxed_eV": 4.3}, "directions": {"about": "These are r²SCAN's as relaxed, and those by extent count from form A. Directions and planes are in the conventional cell, and stand for their equivalents, which together may span more dimensions than one path does. All but the lowest had a lighter search, and so are upper bounds.", "r2SCAN_barriers_by_extent_of_travel_eV": {"within the (0 0 1) plane": 5.12}}, "path": {"about": "Structures and energies here are r²SCAN's as relaxed, before the final single points, and energies count from form A. A letter stands for all of a form's copies by symmetry, and a hop may be taken either way. Up to five of the lowest forms are listed, with those on the path. Other atoms than those named may lie well off their sites.", "forms": {"A": {"r2SCAN_energy_eV": 0.0, "is": "P on a site of N, with a site of N empty 2.9 Å from its own. Nearest to the guest are 6 Ta at 2.33 to 2.35 Å."}, "B": {"r2SCAN_energy_eV": 0.03, "is": "P on a site of N, with a site of N empty 2.9 Å from its own. Nearest to the guest are 6 Ta at 2.32 to 2.35 Å."}, "C": {"r2SCAN_energy_eV": 0.16, "is": "P on a site of N, with a site of N empty 4.1 Å from its own. Nearest to the guest are 6 Ta at 2.33 Å."}, "D": {"r2SCAN_energy_eV": 8.35, "is": "P 1.0 Å from a site of Ta, with a site of N empty 2.2 Å from its own, and a host atom on another element's site. Nearest to the guest are 2 N at 1.74 Å."}}, "hops": [{"hop": 1, "between": ["B", "B"], "largest_moves": "N by 3.0 Å", "r2SCAN_energies_along_it_eV": [0.03, 0.83, 2.9, 4.49, 5.12, 4.6, 2.76, 0.8, 0.03], "is_the_highest": true}, {"hop": 2, "between": ["B", "B"], "largest_moves": "P by 2.9 Å", "r2SCAN_energies_along_it_eV": [0.03, 1.23, 3.17, 4.33, 4.29, 3.95, 2.33, 0.87, 0.04]}, {"hop": 3, "between": ["B", "B"], "largest_moves": "N by 2.9 Å", "r2SCAN_energies_along_it_eV": [0.03, 0.74, 2.43, 3.71, 4.27, 3.99, 2.43, 0.74, 0.03]}], "a_sequence_of_hops_that_repeats": [1, 2, 3], "at_the_highest_saddle": "Nearest to the guest are 1 N at 2.15 Å and 6 Ta at 2.28 to 2.36 Å.", "r2SCAN_top_of_the_lowest_path_found_that_passes_through_A_as_relaxed_eV": 6.5}, "r2SCAN_as_relaxed_by_sites_in_the_supercell_eV": {"96": 5.12}, "structures": {"about": "The cells are the host's r²SCAN ones. The atoms are those within 4.5 Å of the guest, in Å from it, as r²SCAN relaxed them. The saddle needn't lie beside the lowest form.", "space_group": "P-6m2 (187)", "conventional_cell_ang": [[2.936, 0.0, 0.0], [-1.468, 2.543, 0.0], [0.0, 0.0, 2.885]], "supercell_ang": [[0.0, -10.171, 0.0], [-8.808, 5.085, 0.0], [0.0, 0.0, -11.538]], "lowest_form": ["P 0.00 0.00 0.00", "Ta 0.00 -1.83 -1.44", "Ta -1.58 0.92 -1.44", "Ta 1.58 0.91 -1.44", "Ta 0.00 -1.77 1.54", "Ta -1.54 0.89 1.54", "Ta 1.54 0.89 1.54", "N 0.00 0.00 2.96", "N -1.47 -2.59 0.05", "N 2.98 0.02 0.05", "N -2.98 0.02 0.05", "N 1.51 2.57 0.05", "N 1.47 -2.59 0.05", "N -1.51 2.57 0.05", "Ta -2.92 -1.69 -1.40", "Ta 2.92 -1.69 -1.40", "Ta 0.00 3.38 -1.40", "Ta -2.93 -1.69 1.49", "Ta 2.93 -1.69 1.49", "Ta 0.00 3.39 1.49", "N -1.48 -2.56 -2.86", "N -2.95 0.00 -2.86", "N 2.95 0.00 -2.86", "N 1.48 2.56 -2.86", "N 1.48 -2.56 -2.86", "N -1.48 2.56 -2.86", "N -1.48 -2.55 2.95", "N -2.95 -0.01 2.95", "N 1.47 2.56 2.95", "N 2.95 -0.01 2.95", "N 1.48 -2.55 2.95", "N -1.47 2.56 2.95"], "highest_saddle": ["P 0.00 0.00 0.00", "N 1.84 -1.11 0.02", "Ta -1.48 0.85 -1.51", "Ta -1.47 0.85 1.52", "Ta 1.65 0.80 -1.48", "Ta 0.13 -1.83 -1.47", "Ta 1.65 0.80 1.48", "Ta 0.13 -1.84 1.47", "N -1.41 2.51 0.00", "N -2.88 -0.04 0.00", "N 0.11 -0.06 -2.92", "N 0.11 -0.06 2.92", "N 1.61 2.47 0.00", "N -1.34 -2.63 0.00", "Ta 0.11 3.31 -1.44", "Ta 0.11 3.31 1.44", "Ta -2.82 -1.76 -1.44", "Ta -2.82 -1.76 1.44", "Ta 3.07 -1.77 -1.46", "Ta 3.08 -1.78 1.47", "N -1.36 2.50 -2.90", "N -2.85 -0.07 -2.90", "N -2.84 -0.07 2.91", "N -1.36 2.50 2.91", "N 1.59 2.48 -2.89", "N 1.59 2.48 2.90", "N -1.36 -2.62 -2.90", "N -1.36 -2.62 2.90", "N 1.60 -2.62 -2.90", "N 3.07 -0.08 -2.90", "N 1.60 -2.62 2.90", "N 3.07 -0.08 2.91"]}, "warnings_in_any_run_including_those_set_aside": {"cutoff_below_recommended": "The cutoff of 420 eV is below the recommended 500 eV.", "changed_orbitals": "An atom's p, d or f electrons moved to other orbitals or atoms between two SCF runs.", "neb_end_point": "The last end point is at least 0.114 eV higher than another geometry on the same side of the energy maximum, so the barrier from this end point is underestimated."}, "run_times": ["a stretch of the search, which is many r²SCAN relaxations and elastic bands, in our DFT code, 2 runs (95 atoms): 540 to 5,389 s each on 16 vCPUs (AMD EPYC).", "r²SCAN single point, at the higher cutoff and on the finer mesh, in our DFT code, 5 runs (95 atoms): 207 to 388 s each on 16 vCPUs (AMD EPYC)."]}